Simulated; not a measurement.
{"formula": "CsTlHgBr4", "space_group": "P2_1/m", "property": "band gap", "method": {"name": "HSE06, without phonons or spin–orbit coupling, but for the values that name the coupling", "program": "dft", "known_error": "In our tests on 150 semiconductors to which it gave 1 to 4 eV, HSE06 missed the measured gap by 0.3 eV on average, and was up to about 1 eV too narrow in ionic ones."}, "notes": ["The change that spin–orbit coupling makes to the gap is from HSE06 made self-consistent with it.", "In our tests on five halides of Tl or Pb, HSE06's gap with the coupling was 0.4 to 1.0 eV narrower than the measured one.", "Coordinates of k are in the reciprocal axes of the conventional cell."], "caution": "The crystal's structure or ground state is in some doubt; see the notes after the results.", "structure": {"cell": {"a": 6.579, "b": 7.674, "c": 10.787, "beta": 114.41}, "sites": [["Cs", "2e", 0.2179, 0.25, 0.4227], ["Tl", "2e", 0.3362, 0.25, 0.9801], ["Hg", "2e", 0.7101, 0.25, 0.8015], ["Br", "2e", 0.8625, 0.25, 0.6174], ["Br", "2e", 0.9093, 0.25, 0.0663], ["Br", "4f", 0.4282, 0.5189, 0.744]], "relaxed_in": "r²SCAN+rVV10", "starting_structure": "a calculated one from the Alexandria database"}, "values": {"band_gap_eV": 3.38, "gap_type": "indirect", "valence_top_at": "zone-boundary point k = (0.5, 0, 0)", "conduction_bottom_at": "Γ", "least_direct_gap_eV": 3.53, "least_direct_gap_at": "Γ", "band_gap_with_spin_orbit_eV": 3.33, "least_direct_gap_with_spin_orbit_eV": 3.45}, "ground_state": {"method": "r²SCAN+rVV10", "program": "dft", "energy_above_hull_meV_per_atom": 23, "band_gap_eV": 2.73, "band_gap_with_spin_orbit_eV": 2.67, "magnetic_order": "none"}, "notes_on_the_results": {"notes": ["The remaining notes are on the crystal's structure and ground state.", "The crystal's relaxation moved far from the starting structure."]}, "run_times": {"this_property": ["HSE06 single point with band energies (14 atoms, 24 k-points, bands at 5 k-points): 36 s on 32 vCPUs (Intel Xeon).", "HSE06 single point with band energies (14 atoms, 12 k-points, bands at 2 k-points): 12 s on 16 vCPUs (AMD EPYC).", "HSE06+SOC single point with band energies (14 atoms, 12 k-points, bands at 2 k-points): 1.7 min on 32 vCPUs (Intel Xeon).", "Together these used 76 vCPU-minutes."]}}